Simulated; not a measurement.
{"formula": "Ba3Pt2", "space_group": "R-3m", "property": "orbital make-up of the electronic states", "method": {"name": "r²SCAN+rVV10, with Löwdin's projections of the states", "program": "our DFT code", "known_error": "In our tests on 61 crystals, our DFT code and VASP agreed within 0.05 eV on a centre and 1 point on a share nine times in ten, but another choice of orbitals often changes a share by 10 to 60% of itself, and typically moves a centre by 0.1 eV, or by 0.3 for an early metal's d and 0.7 for a metal's p."}, "notes": ["Our DFT code projects the states on free atoms' orbitals, made orthogonal by Löwdin's method, and our own script averages over energy, so counts and shares are approximate.", "A shell's centre is the mean energy of the middle 80% of its filled states, over all its element's atoms, and its marks are the means around their 10% and 90% points. Its count includes its share of the bonds, so a formally empty shell has one too.", "Energies are from the Fermi level, and states are counted down to −12 eV, or −17 for Ba 5p. A shell may have gaps between its marks, so its centre is a mean and needn't be a level. Weight in a distant band can pull a mark far out, and the centre too.", "Densities of states are of both spins, and are converged to about 5%, except beside narrow peaks and in dips. Those at the Fermi level are averaged over about 0.1 eV, so beside a steep edge they take in its tail.", "The rest of the states lies in shells that aren't named, such as most elements' outer s, or in no orbital, as between the atoms. Most metals' empty p shells aren't projected on, so their neighbours' counts and shares take in part of that weight.", "The empty d shell of Ba is projected on for the shares, and not for the counts.", "The d shell of Ba is wide enough to take in part of the neighbours' states, so its weight at the Fermi level can be too high.", "These states are calculated without spin–orbit coupling, which would split Ba 5p and Pt 5d."], "caution": "The crystal's structure or ground state is in some doubt; see the notes after the results.", "values": {"filled_shells": {"Ba 5p": {"electrons_per_atom": 6.0, "centre_eV": -13.89, "lower_mark_eV": -14.2, "upper_mark_eV": -13.4}, "Pt 5d": {"electrons_per_atom": 9.5, "centre_eV": -2.72, "lower_mark_eV": -3.1, "upper_mark_eV": -2.4}}, "states_at_the_fermi_level_per_eV_per_atom": 0.35, "mean_states_per_eV_per_atom_in_ranges_from_the_fermi_level": {"−1.5 to 0 eV": 0.27, "−0.3 to 0 eV": 0.3, "0 to 0.3 eV": 0.53, "0 to 1.5 eV": 0.81}, "shares_at_the_fermi_level_percent": {"Ba 5d": 64, "Pt 5d": 3, "the rest": 32}, "states_at_the_fermi_level_per_eV_per_atom_of_its_element": {"Ba 5d": 0.38, "Pt 5d": 0.031}}, "structure": {"cell": {"a": 4.519, "c": 33.734}, "sites": [["Ba", "3a", 0, 0, 0], ["Ba", "6c", 0, 0, 0.2301], ["Pt", "6c", 0, 0, 0.3892]], "relaxed_in": "r²SCAN+rVV10", "starting_structure": "a calculated one from the Alexandria database"}, "ground_state": {"method": "r²SCAN+rVV10", "program": "our DFT code", "energy_above_hull_meV_per_atom": 47, "magnetic_order": "none"}, "notes_on_the_results": {"notes": ["Within 1.5 eV of the Fermi level the density of states, per eV and atom and averaged over about 0.1 eV, is highest (1.83) at +1.45 eV. Unaveraged, it is under 0.002, as in a gap or a very light band, from about −2.23 to −1.38 eV.", "The remaining notes are on the crystal's structure and ground state.", "The crystal lies 47 meV per atom above another structure of this formula, one built by analogy with a form of Sr₃Pt₂, in space group R-3."]}, "run_times": {"this_property": ["Our DFT code, r²SCAN+rVV10 single point with density of states, 2 runs (5 atoms, 9×9×9 k-mesh, 17×17×17 k-mesh for the density of states): 37 to 42 s each on 16 vCPUs (Intel Xeon).", "Of these, the runs added for the analysis of the shells (methods run: r²SCAN+rVV10) used 11 vCPU-minutes.", "Of these, the runs added for the analysis of the Fermi level (methods run: r²SCAN+rVV10) used 9.9 vCPU-minutes.", "A calculation may also rest on runs that weren't added for it."]}}